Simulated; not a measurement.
{"formula": "EuHBr", "space_group": "P4/nmm", "property": "magnetic ordering temperature, exchange couplings and magnons", "method": {"name": "r²SCAN+U (U = 5.4 eV on Eu) linear response, with a classical Monte Carlo", "program": "The DFT code and UppASD 6.0.2", "known_error": "It gave 0.5 to 2.9 times the measured one, and came within a quarter for none."}, "notes": ["These values belong to the calculated collinear order, which may well not be the real one, and another order would have others.", "The spins are turned slightly, with all the electrons free to relax, and the energy is mapped on E = −Σ J e·e over pairs of unit vectors, so a positive J favours parallel spins.", "The model leaves out anisotropy, which can hold a collinear order against a small gain.", "The Curie–Weiss temperature is much rougher than an ordering temperature, and can have the wrong sign where couplings compete.", "A coupling's neighbours are the number of such pairs that an atom of its first site has, on average.", "With the same couplings, quantum spins S would have mean-field and Curie–Weiss temperatures (S + 1)/S times as large as these classical ones.", "The model leaves out the spins' dipolar energy, which matters where they order at a few kelvin.", "With a U the couplings and magnons may still be too strong. Classical spins order too low, which can hide that in the temperature.", "The remaining notes are on the crystal's structure and ground state.", "r²SCAN can make the volume of a compound of divalent Eu 5% too small.", "r²SCAN puts europium's filled 4f states too high, so the real gap may be much wider than r²SCAN's.", "r²SCAN can choose the wrong magnetic order, or give one to a crystal that really has none."], "caution": "Some of these results are doubtful; see the notes after them.", "structure": {"origin_choice": 2, "cell": {"a": 4.138, "c": 7.271}, "sites": [["Eu", "2c", 0.25, 0.25, 0.1841], ["H", "2a", 0.75, 0.25, 0], ["Br", "2c", 0.25, 0.25, 0.6541]], "relaxed_in": "r²SCAN", "starting_structure": "a calculated one from the Open Quantum Materials Database"}, "values": {"curie_temperature_K": null, "mean_field_temperature_K": null, "curie_weiss_temperature_K": -5.9, "model_keeps_the_order": false, "magnon_bandwidth_meV": null, "mean_spins_with_what_they_induce_μB": {"Eu": 7.0}, "chief_couplings": [{"pair": "Eu–Eu", "distance_Å": 3.97, "neighbours": 4, "J_meV": -0.08}, {"pair": "Eu–Eu", "distance_Å": 4.14, "neighbours": 4, "J_meV": -0.45}, {"pair": "Eu–Eu", "distance_Å": 5.45, "neighbours": 4, "J_meV": 0.16}, {"pair": "Eu–Eu", "distance_Å": 5.85, "neighbours": 4, "J_meV": -0.03}, {"pair": "Eu–Eu", "distance_Å": 7.07, "neighbours": 8, "J_meV": -0.02}, {"pair": "Eu–Eu", "distance_Å": 7.27, "neighbours": 2, "J_meV": 0.1}]}, "ground_state": {"method": "r²SCAN", "program": "dft", "energy_above_hull_meV_per_atom": 0, "magnetic_order": "ferromagnetic"}, "notes_on_the_results": {"notes": ["Europium's couplings are weak, so they can be sensitive to the PAW data, to the U, and to the orbitals on which that acts, which here are orthogonalised pseudo-atomic ones.", "In this calculation it is an insulator.", "All of one atom's couplings add up to: Eu −1.53 meV. The model fades them out between 7 and 14 Å, and each sum is of the faded ones, though the chief couplings are given whole.", "Cooled in UppASD, the model ends in a spiral or canted state, 1.7 meV per spin below this order. In that state the Eu–Eu pairs at 4.14 Å that are parallel in this order have a mean cosine of −1.00, and the Eu–Eu pairs at 5.45 Å that are parallel in this order have a mean cosine of 0.00.", "In a classical Monte Carlo (UppASD) the cooled state orders at 4.8 K, against 7.4 K in mean field. Since that state isn't the collinear order that was calculated, neither of its temperatures is given as a value. Couplings from small turns may not hold so far from the calculated order, so they suggest only that turning some spins would lower it.", "The response is on a k-mesh of 144 points, with a smearing of 0.05 eV."]}, "run_times": {"this_property": ["r²SCAN+U single point (6 atoms, 128 k-points, spin-polarised, light settings): 5 s on 4 vCPUs (AMD EPYC).", "r²SCAN+U single point with exchange couplings (6 atoms, 144 k-points, spin-polarised): 6.3 min on 4 vCPUs (Intel Xeon).", "UppASD, classical Heisenberg Monte Carlo temperature scan with the model's ground state (2 spins and 178 couplings per cell, supercells of some thousands of spins): 2.2 min on 2 vCPUs (AMD EPYC).", "Together these used 30 vCPU-minutes."]}}